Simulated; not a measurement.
{"series": "Substitutes for P, and its vacancy, at the Lomer edge dislocation (Ga core) in GaP", "what_changes": "the defect", "about": "These values are gathered from the members' own records, and the series may have further members that aren't given here. A pair of members is compared in the methods that have both. The methods disagree on it if two put it in opposite orders, each by more than any stated margin, and it's otherwise too close to tell if one is within that margin. Signs are counted likewise. A percentage is null where the mean size is within the margin. Agreement between methods doesn't show that they're right.", "quantities": [{"quantity": "the binding energy at the best place found, with the Fermi level at mid-gap unless a note says otherwise, in eV (positive for attraction)", "methods_and_checks": ["Plane-wave PAW DFT, on periodic arrays of dislocations 1 to 4 nm apart. r²SCAN relaxed the structures, and the other methods are single points. This kind of calculation missed its small check against measurements. In Si, r²SCAN binds neutral O 44% and neutral B 90% more strongly than measured, and neutral Au 53% more weakly, though measurements average over sites. A weaker check of sites, mostly against images of nitride alloys, passed with 9 of 10: in eight cases in GaN, AlN and diamond (four from one experiment) r²SCAN puts the solute on the observed side of the core, as its size alone would, and in GaN it picks the dislocation that gathers more Al, but not the one that gathers more Mg. Binding energies in other hosts, and the charge levels, are unchecked."], "members": [{"member": "vacancy", "note": "Its charge is +1 at the core and +1 in the perfect crystal. Its record lists doubts.", "r²SCAN": 2.33, "HSE06": 2.4, "dielectric-dependent r²SCAN hybrid": 2.42}, {"member": "C", "note": "Its charge is −1 at the core and −1 in the perfect crystal. Its record lists doubts.", "r²SCAN": 0.23, "HSE06": 0.21, "dielectric-dependent r²SCAN hybrid": 0.23}, {"member": "N", "note": "Its record lists doubts.", "r²SCAN": 1.01, "HSE06": 1.03, "dielectric-dependent r²SCAN hybrid": 1.05}, {"member": "O", "note": "Its charge is +1 at the core and +1 in the perfect crystal. Its record lists doubts.", "r²SCAN": 1.88, "HSE06": 1.9, "dielectric-dependent r²SCAN hybrid": 1.94}, {"member": "Si", "note": "Its charge is −1 at the core and −1 in the perfect crystal. Its record lists doubts."}, {"member": "S", "note": "Its charge is +1 at the core and +1 in the perfect crystal. Its record lists doubts.", "r²SCAN": 0.98, "HSE06": 1.0, "dielectric-dependent r²SCAN hybrid": 1.01}, {"member": "Ga", "note": "Its charge is −1 at the core and −1 in the perfect crystal. Its record lists doubts.", "r²SCAN": 1.22, "HSE06": 1.3, "dielectric-dependent r²SCAN hybrid": 1.25}, {"member": "Ge", "note": "Its charge is −1 at the core and −1 in the perfect crystal. Its record lists doubts."}, {"member": "As", "note": "Its record lists doubts.", "r²SCAN": 0.4, "HSE06": 0.4, "dielectric-dependent r²SCAN hybrid": 0.4}, {"member": "Se", "note": "Its charge is +1 at the core and +1 in the perfect crystal. Its record lists doubts."}, {"member": "In", "note": "Its charge is −1 at the core and −1 in the perfect crystal. The guest has left its site and is bonded to P, as when it changes places with a neighbour, both at the core and in the perfect crystal. Its record lists doubts.", "r²SCAN": 1.74, "HSE06": 1.8, "dielectric-dependent r²SCAN hybrid": 1.77}, {"member": "Sb", "note": "Its record lists doubts.", "r²SCAN": 1.26, "HSE06": 1.25, "dielectric-dependent r²SCAN hybrid": 1.28}, {"member": "Te", "note": "Its charge is +1 at the core and +1 in the perfect crystal. Its record lists doubts.", "r²SCAN": 1.3, "HSE06": 1.27, "dielectric-dependent r²SCAN hybrid": 1.34}, {"member": "Bi", "note": "Its record lists doubts.", "r²SCAN": 1.61, "HSE06": 1.59, "dielectric-dependent r²SCAN hybrid": 1.63}]}]}